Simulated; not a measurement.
{"formula": "La2PdAg3Sn4", "space_group": "P-4m2", "property": "Mössbauer parameters", "of": {"nucleus": "119Sn"}, "method": {"name": "r²SCAN", "program": "dft", "known_error": "In our tests its isomer shifts missed 27 measured ones by 0.12 mm/s on average, and its splittings were typically a quarter off, and too large for tin(II)."}, "notes": ["The parameters are for atoms at rest. Velocities are for the γ ray of 23.87 keV. The splitting has the sign of eQVzz, for the excited level's tabulated quadrupole moment Q of −132 mb (Stone, IAEA, INDC(NDS)-0833, 2021). A site's number counts its element's sites in the structure's order.", "The isomer shift is against CaSnO₃ or SnO₂, from the density at the nucleus by a straight line that is fitted to the measured shifts of 27 sites. How well it ranks similar crystals hasn't been tested.", "Spin–orbit coupling is left out, which can move the gradients at and beside Sn. In our tests it moved some heavy elements' by next to nothing, and Bi's in Bi₂Se₃ by over half."], "values": {"sites": {"Sn1": {"isomer_shift_mm_per_s": 2.12, "quadrupole_splitting_mm_per_s": 1.34, "Vzz_1e21_V_per_m2": -16.2, "asymmetry": 0, "Vzz_axis": "along c"}, "Sn2": {"isomer_shift_mm_per_s": 2.14, "quadrupole_splitting_mm_per_s": 1.29, "Vzz_1e21_V_per_m2": -15.6, "asymmetry": 0, "Vzz_axis": "along c"}, "Sn3": {"isomer_shift_mm_per_s": 1.71, "quadrupole_splitting_mm_per_s": -0.31, "Vzz_1e21_V_per_m2": 3.48, "asymmetry": 0.61, "Vzz_axis": "along c (towards a neighbouring Ag)"}}, "mean_isomer_shift_mm_per_s": 1.92}, "structure": {"cell": {"a": 4.628, "c": 11.306}, "sites": [["La", "2g", 0, 0.5, 0.2363], ["Pd", "1a", 0, 0, 0], ["Ag", "1b", 0.5, 0.5, 0], ["Ag", "2g", 0, 0.5, 0.6404], ["Sn", "1c", 0.5, 0.5, 0.5], ["Sn", "1d", 0, 0, 0.5], ["Sn", "2g", 0, 0.5, 0.8755]], "relaxed_in": "r²SCAN", "starting_structure": "a calculated one from the Alexandria database"}, "ground_state": {"method": "r²SCAN", "program": "dft", "energy_above_hull_meV_per_atom": 60, "magnetic_order": "none"}, "notes_on_the_results": {"notes": ["By Löwdin's projections, Sn1's valence shell holds 1.54 s and 2.94 p electrons, of which the p orbital along the axis of Vzz holds 1.17 electrons, and the two across it 0.89 each on average; Sn2's valence shell holds 1.55 s and 2.94 p electrons, of which the p orbital along the axis of Vzz holds 1.16 electrons, and the two across it 0.89 each on average; Sn3's valence shell holds 1.43 s and 3.17 p electrons, of which the p orbital along the axis of Vzz holds 1.03 electrons, and the two across it 1.07 each on average. These counts move charge from anions to cations, so they compare only between sites with like neighbours, and to about 0.03 electron. In our tests such counts followed large changes of a gradient, but not always those of about 10%. In a few test crystals an s electron was worth about +3.6 mm/s of shift, and a p electron −0.4."]}, "run_times": {"this_property": ["r²SCAN single point with electric field gradients, 2 runs (10 atoms): 24 s (768 k-points) and 56 s (1,620 k-points) on 16 vCPUs (Intel Xeon).", "r²SCAN single point (10 atoms, 384 k-points): 62 s on 4 vCPUs (Intel Xeon).", "Together these used 25 vCPU-minutes."]}}